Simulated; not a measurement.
{"subject": "Segregation of S to the coincidence interface of Ir(111) with two sheets of graphene", "series": ["Guests at the coincidence interface of Ir(111) with two sheets of graphene, in which the guest changes", "S at the interfaces of Ir (fcc), in which the other material or the faces that meet changes"], "method": "Plane-wave PAW r²SCAN+rVV10, at a cutoff of 570 eV, with no spin–orbit coupling, zero-point energy or entropy. The periodic cell has 142 sites and one guest for every 0.83 nm² of the interface, 9.8 Å from its images. Its size is fixed, and its second interface, whose atoms are held, is 14.4 Å away across the Ir. The learned potential PET-MAD proposed forms at the interface from 68 starts. r²SCAN+rVV10 relaxed 9 of those forms, mostly the likeliest to be lowest. The perfect crystal, in a cell of 108 sites, was searched likewise. The starts had the guest both on sites and in holes, and an atom that it replaces goes to the perfect crystal. A guest beside a vacancy wasn't tried, and a large one may lie lower there. Nor was it tried on the sites of the C or inside that, where it may lie lower. Relaxations ran to 0.015 eV/Å, looser than the program's default, on 6 k-points with a Gaussian smearing of 0.25 eV. Each energy is a single point on 36 k-points, at a smearing of 0.15 eV, with a search for lower electronic states, extrapolated to no smearing. In those the program solves a few k-points and interpolates to the rest, which isn't its default, and the search's trials take a coarser mesh. The other cells' meshes are about as dense. The other methods are such single points on r²SCAN+rVV10's lowest structures, scaled to their own volume of Ir: rev-vdW-DF2 (390 eV, lengths × 1.0068) and RPBE+D4 (390 eV, lengths × 0.9969). Neighbours are an element's atoms up to 1.25 times as far as its nearest. A segregation energy is a form's energy less that of the guest's lowest form in the perfect crystal, so a negative one means that the interface binds it. Whether the guest would dissolve or precipitate isn't tested.", "known_errors": "In our tests on 6 cases at interfaces, twice the area moved the lowest segregation energy by 0.04 eV on average (8% of the mean size, and at most 0.11 eV), and the change in the work of separation by 0.07 eV on average (8% of the mean size, and at most 0.18 eV). Harder searches on other potentials found a form over 0.05 eV lower, in the bulk or at the interface, in none of 20 random cases, and on the faces in 4 of 20. None of those tests had a compound wire or SiO2. ", "lab_check": "Too few measurements could be compared to pass or fail our segregation energies at interfaces. Against the only one, a loosely measured enthalpy at Al's interface with Al₂O₃, r²SCAN bound the guest too weakly, by 57% of the measured size.", "clean_interface": {"method": "r²SCAN+rVV10", "surface_cells_of_wire_and_partner": [13, 16], "angle_between_their_shortest_lattice_vectors_deg": 13.9, "wire_strain_percent": 0, "partner_principal_strains_percent": [-0.5, -0.5], "wire_thickness_A": 14.4, "partner_thickness_A": 6.8, "wire_atoms_in_a_full_layer": 13, "wire_atoms_added_at_the_interface": 0, "wires_outer_layers": [{"atoms": 13, "spacing_from_the_partners_first_layer_A": 3.46}], "pairs_across_the_interface": {"Ir-C": {"shortest_A": 3.44}}, "work_of_separation_J_m2": 0.58, "work_of_parting_one_layer_within_the_wire_J_m2": 6.01, "found_by": "learned potentials' searches over translations and the number of the wire's atoms, with the lowest forms relaxed in r²SCAN+rVV10. The orientation and termination were chosen, and the interface was kept sharp."}, "in_the_perfect_crystal": [{"form": "in place of Ir", "r²SCAN+rVV10": {"site_without_the_guest": {"neighbours": "12 Ir at a mean 2.71 Å", "Voronoi_volume_A3": 14.1}, "guest_off_that_site_A": 0.6, "guest_to_neighbours_A": {"Ir": [2.35, 2.35, 2.35, 2.35, 2.81, 2.81, 2.81, 2.82]}, "guest_Voronoi_volume_A3": 14.0, "largest_move_of_the_host_A": 0.04, "guest_Bader_charge_e": -0.18}}], "at_the_interface": [{"form": "interstitial, 0.3 Å from the plane", "such_places_per_nm2": 1.21, "r²SCAN+rVV10": {"nearest_site_of_the_clean_cell_A": 2.1, "guest_to_neighbours_A": {"Ir": [2.21, 2.21, 2.21], "C": [2.77, 2.77, 2.77, 2.79, 2.79, 2.79]}, "guest_Voronoi_volume_A3": 15.9, "largest_move_of_the_host_A": 0.35, "guest_Bader_charge_e": -0.2, "segregation_energy_eV": -3.58}}, {"form": "interstitial, 0.3 Å from the plane", "such_places_per_nm2": 3.63, "r²SCAN+rVV10": {"nearest_site_of_the_clean_cell_A": 2.07, "guest_to_neighbours_A": {"Ir": [2.2, 2.21, 2.21], "C": [2.62, 2.68, 2.78, 2.89, 2.98, 3.04, 3.26]}, "guest_Voronoi_volume_A3": 16.0, "largest_move_of_the_host_A": 0.4, "guest_Bader_charge_e": -0.2, "segregation_energy_eV": -3.55}}, {"form": "interstitial, 0.3 Å from the plane", "such_places_per_nm2": 3.63, "r²SCAN+rVV10": {"nearest_site_of_the_clean_cell_A": 2.12, "guest_to_neighbours_A": {"Ir": [2.21, 2.21, 2.22], "C": [2.67, 2.71, 2.74, 2.81, 2.85, 2.88]}, "guest_Voronoi_volume_A3": 16.0, "largest_move_of_the_host_A": 0.41, "guest_Bader_charge_e": -0.22, "segregation_energy_eV": -3.55}}, {"form": "interstitial, 0.3 Å from the plane", "such_places_per_nm2": 3.63, "r²SCAN+rVV10": {"nearest_site_of_the_clean_cell_A": 2.09, "guest_to_neighbours_A": {"Ir": [2.2, 2.2, 2.2], "C": [2.53, 2.69, 2.87, 2.93, 3.14]}, "guest_Voronoi_volume_A3": 16.1, "largest_move_of_the_host_A": 0.41, "guest_Bader_charge_e": -0.21, "segregation_energy_eV": -3.55}}, {"form": "interstitial, 0.3 Å from the plane", "such_places_per_nm2": 3.63, "r²SCAN+rVV10": {"nearest_site_of_the_clean_cell_A": 2.07, "guest_to_neighbours_A": {"Ir": [2.2, 2.2, 2.21], "C": [2.64, 2.68, 2.78, 2.87, 2.97, 3.01]}, "guest_Voronoi_volume_A3": 16.0, "largest_move_of_the_host_A": 0.43, "guest_Bader_charge_e": -0.2, "segregation_energy_eV": -3.54}}, {"form": "interstitial, 0.3 Å from the plane", "such_places_per_nm2": 1.21, "r²SCAN+rVV10": {"nearest_site_of_the_clean_cell_A": 2.06, "guest_to_neighbours_A": {"Ir": [2.21, 2.21, 2.21], "C": [2.5, 2.78, 2.79, 2.8]}, "guest_Voronoi_volume_A3": 16.1, "largest_move_of_the_host_A": 0.44, "guest_Bader_charge_e": -0.23, "segregation_energy_eV": -3.53}}], "lowest_form": {"segregation_energy_eV": {"r²SCAN+rVV10": -3.58, "rev-vdW-DF2": -3.35, "RPBE+D4": -3.39}, "agreement": "The methods agree on the sign. In r²SCAN+rVV10, rev-vdW-DF2 and RPBE+D4 the interface binds the guest. They span 0.23 eV, or 6% of the largest."}, "cohesion": {"method": "The cell is parted between its two materials by 13 Å of vacuum, with a dipole correction, and relaxed. The change in the work of separation is the guest's energy on the faces less that in its lowest form at the interface (Rice and Wang's measure), so a positive one strengthens it and a negative one embrittles it. This is ideal brittle parting, with no plasticity, and it matters only as far as the guest gathers there. r²SCAN+rVV10 relaxed 4 of the potential's forms on the faces. The two materials stay joined at the cell's second interface.", "lab_check": "This sort missed its lab check, of the sign of a guest's effect on adhesion. With the guest in the lowest form that counted on either face, r²SCAN (in some cases r²SCAN+rVV10) had the right sign in 12 of 13 cases where it lowers a measured adhesion, and in 6 of 11 where it raises one (3 of 11 before we found values on oxides' faces unsound, and stopped counting them). With the guest kept on the wire's face those were 9 of 13 and 9 of 11. Most of the measurements are loose, and a bare face can be far more reactive than a real one.", "with_the_guest_on_the_face_of_the_wire": {"form": "added, 1.7 Å beyond the outermost plane of the face of Ir", "r²SCAN+rVV10": {"guest_to_neighbours_A": {"Ir": [2.29, 2.29, 2.29]}, "largest_move_of_the_host_A": 0.09, "guest_Bader_charge_e": -0.25, "change_in_work_function_eV": -0.15, "segregation_energy_eV": -5.12}, "change_in_work_of_separation_eV_per_guest": {"r²SCAN+rVV10": -1.55, "rev-vdW-DF2": -1.3, "RPBE+D4": -1.41}, "at_this_coverage": {"r²SCAN+rVV10": {"J_m2": -0.3, "percent_of_the_clean_work": -51.7}}, "agreement": "The methods agree on the sign. In r²SCAN+rVV10, rev-vdW-DF2 and RPBE+D4 it lowers the work of separation of the interface. They span 0.25 eV, or 16% of the largest."}, "with_the_guest_on_the_face_of_the_other_material": {"form": "added, 2.2 Å beyond the outermost plane of the face of C", "r²SCAN+rVV10": {"guest_to_neighbours_A": {"C": [1.91, 1.92]}, "largest_move_of_the_host_A": 0.43, "guest_Bader_charge_e": -0.11, "change_in_work_function_eV": 0.42, "segregation_energy_eV": 0.08}, "change_in_work_of_separation_eV_per_guest": {"r²SCAN+rVV10": 3.65, "rev-vdW-DF2": 3.52, "RPBE+D4": 3.65}, "at_this_coverage": {"r²SCAN+rVV10": {"J_m2": 0.71, "percent_of_the_clean_work": 121.9}}, "agreement": "The methods agree on the sign. In r²SCAN+rVV10, rev-vdW-DF2 and RPBE+D4 it raises the work of this parting, which isn't the easiest. They span 0.13 eV, or 4% of the largest."}}, "structure": {"about": "The lowest form at the interface, relaxed in r²SCAN+rVV10, in Å, from the guest outwards. The interface is normal to z.", "cell": [[9.488, 2.348, 0.0], [-6.777, 7.043, 0.0], [0.0, 0.0, 21.22]], "atoms": "S 0.00 0.00 0.00; Ir -0.01 1.68 -1.43; Ir -1.46 -0.85 -1.42; Ir 1.46 -0.84 -1.42; C 0.36 -1.35 2.39; C -1.00 -0.96 2.40; C -1.34 0.42 2.39; C 1.38 -0.37 2.39; C 1.04 1.01 2.38; C -0.32 1.40 2.39; Ir 2.74 1.59 -1.44; Ir -2.75 1.57 -1.44; Ir 0.01 -3.17 -1.44; C 0.70 -2.71 2.25; C -2.02 -1.93 2.27; C -2.69 0.81 2.25; C 2.73 -0.76 2.26; C 2.05 1.98 2.24; C -0.66 2.76 2.26; Ir 0.00 0.00 -3.63; C -0.32 -3.69 2.19; C -1.68 -3.30 2.20; C -3.71 -0.17 2.19; C -3.37 -1.54 2.20; C 2.05 -3.11 2.18; C -3.03 2.18 2.18; C 3.07 -2.13 2.20; C -2.01 3.15 2.20; C 3.41 1.59 2.18; C 1.71 3.35 2.18; C 3.75 0.22 2.20; C 0.36 3.74 2.20; Ir 1.36 3.92 -1.43; Ir -4.08 -0.79 -1.43; Ir 2.72 -3.14 -1.43; Ir -1.37 3.93 -1.43; Ir 4.09 -0.78 -1.43; Ir -2.72 -3.15 -1.43; Ir 1.36 2.34 -3.61; Ir -2.71 0.00 -3.61; Ir 1.35 -2.35 -3.61; Ir -1.37 2.34 -3.61; Ir 2.71 0.01 -3.61; Ir -1.35 -2.36 -3.61; C 0.00 0.00 5.36; C -5.06 0.22 2.14; C -4.39 2.57 2.14; C 4.42 -2.52 2.17; C 5.10 -0.17 2.17; C -0.34 1.37 5.37; C 1.36 -0.39 5.37; C -1.02 -0.98 5.37; Ir -5.42 1.56 -1.43; C 0.68 2.35 5.38; C -1.69 1.76 5.38; C -2.37 -0.59 5.38; C 2.37 0.59 5.38; C 1.69 -1.76 5.38; C -0.68 -2.35 5.38; Ir -4.06 2.35 -3.60; Ir 4.06 -2.35 -3.60; Ir 1.36 0.79 -5.80; Ir -1.36 0.78 -5.80; Ir 0.00 -1.58 -5.80; C -5.40 1.59 2.13; C 5.44 -1.54 2.17; C -2.71 0.78 5.38; C 2.03 1.96 5.38; C 0.68 -2.74 5.38; Ir -5.42 0.00 -3.60; Ir 5.43 0.00 -3.60; C -2.03 3.13 5.40; C 0.34 3.72 5.40; C 3.73 0.19 5.40; C -3.39 -1.57 5.40; C 3.05 -2.15 5.40; C -1.69 -3.33 5.40; Ir 0.00 3.13 -5.80; Ir -2.71 -1.57 -5.80; Ir 2.71 -1.57 -5.80; C 3.05 2.93 5.40; C -4.07 1.17 5.40; C 1.02 -4.11 5.40; C -1.02 4.11 5.41; C -3.05 -2.94 5.41; C 4.07 -1.17 5.41; Ir 2.71 3.13 -5.80; Ir -4.07 0.78 -5.80; Ir 1.36 -3.92 -5.80; Ir -2.72 3.13 -5.80; Ir 4.07 0.78 -5.80; Ir -1.36 -3.92 -5.80; C 1.36 4.69 5.41; C -3.39 3.52 5.41; C -4.74 -1.17 5.41; C -6.76 1.98 2.14; C 6.80 -1.93 2.17; C -4.40 2.54 5.40; C -5.08 0.19 5.40; C 5.42 -1.57 5.42; Ir 6.77 -2.35 -3.60; Ir -6.78 2.35 -3.60; Ir 5.42 -1.57 -5.79; Ir 1.35 -0.78 -8.01; Ir -1.35 -0.78 -8.01; Ir 0.00 1.56 -8.01; Ir -2.71 1.56 -8.01; Ir 2.71 1.56 -8.01; Ir 0.00 -3.13 -8.01; C -6.78 1.96 5.40; Ir 1.36 0.78 8.86; Ir -1.35 0.78 8.86; Ir 0.00 -1.57 8.86; Ir -1.36 3.91 -8.01; Ir 4.07 -0.78 -8.01; Ir -4.07 -0.78 -8.01; Ir 1.35 3.91 -8.01; Ir -2.71 -3.13 -8.01; Ir 2.71 -3.13 -8.01; Ir 0.00 3.13 8.86; Ir -2.71 -1.56 8.86; Ir 2.71 -1.57 8.86; Ir 2.71 3.13 8.86; Ir -2.71 3.13 8.86; Ir 4.07 0.78 8.86; Ir -4.07 0.78 8.86; Ir -1.36 -3.91 8.86; Ir 1.35 -3.91 8.86; Ir -5.42 1.56 -8.01; Ir 0.00 0.00 -10.20; Ir 5.42 -1.57 8.85; Ir 1.35 -2.35 -10.20; Ir 1.36 2.35 -10.20; Ir -2.71 0.00 -10.20; Ir 2.71 0.00 -10.20; Ir -1.36 2.35 -10.20; Ir -1.36 -2.35 -10.20; Ir 4.07 -2.35 -10.20; Ir -4.07 2.35 -10.20; Ir 5.42 0.00 -10.20; Ir -5.42 0.00 -10.20; Ir 6.78 -2.35 -10.20; Ir -6.78 2.35 -10.20"}, "run_times": ["r²SCAN+rVV10 stresses of the perfect crystal, for its lattice, in the DFT code (1 atoms): 8 s on 16 vCPUs (AMD EPYC).", "relaxations with the learned potential PET-MAD, which propose the guest's sites, 3 runs (108 to 142 atoms): 89 to 355 s each on 16 vCPUs (AMD EPYC, Intel Xeon).", "r²SCAN+rVV10 relaxation, 16 runs (108 to 143 atoms): 337 to 3,485 s each on 8 vCPUs (AMD EPYC, Intel Xeon).", "r²SCAN+rVV10 single point, with a search for lower electronic states, in the DFT code, 3 runs (108 to 142 atoms): 497 to 1,037 s each on 16 vCPUs (AMD EPYC, Intel Xeon).", "rev-vdW-DF2 stresses of the perfect crystal, for its lattice, in the DFT code (1 atoms): 9 s on 16 vCPUs (AMD EPYC).", "rev-vdW-DF2 single point, with a search for lower electronic states, in the DFT code (108 atoms): 763 s on 16 vCPUs (Intel Xeon).", "rev-vdW-DF2 single point, with a search for lower electronic states, in the DFT code, 3 runs (108 to 142 atoms): 17 to 24 s each on one H200.", "RPBE+D4 stresses of the perfect crystal, for its lattice, in the DFT code (1 atoms): 8 s on 16 vCPUs (AMD EPYC).", "RPBE+D4 single point, with a search for lower electronic states, in the DFT code (108 atoms): 290 s on 16 vCPUs (Intel Xeon).", "RPBE+D4 single point, with a search for lower electronic states, in the DFT code, 3 runs (108 to 142 atoms): 20 to 22 s each on one H200.", "r²SCAN+rVV10 single point, with a search for lower electronic states, in the DFT code, 9 runs (143 atoms): 48 to 92 s each on one H100.", "rev-vdW-DF2 single point, with a search for lower electronic states, in the DFT code, 4 runs (143 atoms): 24 to 48 s each on one H100.", "RPBE+D4 single point, with a search for lower electronic states, in the DFT code, 4 runs (143 atoms): 20 to 25 s each on one H100.", "r²SCAN+rVV10 relaxation (142 atoms): 42 s on one H200.", "r²SCAN+rVV10 relaxation, 5 runs (142 to 143 atoms): 31 to 48 s each on one H100.", "r²SCAN+rVV10 single point, with a search for lower electronic states, in the DFT code (142 atoms): 64 s on one H200."]}